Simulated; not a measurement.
{"formula": "CuFeIBr3", "space_group": "P1", "property": "altermagnetism and spin splitting", "method": {"name": "r²SCAN+U+rVV10 (U = 2.5 eV on Fe)", "program": "dft", "known_error": "Its classing of a given order agreed with a second analysis for all 137 antiferromagnets in our tests, so it is as sure as the calculated order and structure."}, "notes": ["These values belong to the calculated collinear order, which may well not be the real one, and another order would have others.", "The values leave out spin–orbit coupling.", "The remaining notes are on the crystal's structure and ground state.", "r²SCAN binds monovalent Cu in halides too weakly against divalent Cu and the metal, by 0.3 to 0.5 eV for each Cu atom in our tests against measurement. So it makes the real CuCl, CuBr and CuI unstable, and halides with less Cu too stable.", "In our tests on five chlorides and bromides, the gap in r²SCAN with a U was up to 1.5 eV too narrow.", "r²SCAN+U+rVV10 can choose the wrong magnetic order, or give one to a crystal that really has none."], "structure": {"cell": {"a": 5.706, "b": 5.759, "c": 6.714, "alpha": 114, "beta": 114.86, "gamma": 90.42}, "sites": [["Cu", "1a", 0, 0, 0], ["Fe", "1a", 0.7373, 0.2306, 0.488], ["I", "1a", 0.1374, 0.6139, 0.7467], ["Br", "1a", 0.379, 0.362, 0.2443], ["Br", "1a", 0.625, 0.1221, 0.7471], ["Br", "1a", 0.8666, 0.8759, 0.2482]], "relaxed_in": "r²SCAN+U+rVV10 (U = 2.5 eV on Fe)", "starting_structure": "a calculated one from the Open Quantum Materials Database"}, "values": {"is_altermagnet": false, "largest_spin_moment_within_a_sphere_μB": 3.8}, "ground_state": {"method": "r²SCAN+U+rVV10", "program": "dft", "energy_above_hull_meV_per_atom": 91, "magnetic_order": "antiferromagnetic"}, "notes_on_the_results": {"notes": ["In the calculated order, spins are parallel out to 5.76 Å, and opposed in all of the Fe–Fe pairs at 6.71 Å and in all at 6.74 Å. The real crystal's pattern can be another.", "It isn't an altermagnet, since a translation takes one spin's atoms to the other's, which makes the two spins' bands the same at every k-point. None of the orders that were searched is one."]}}